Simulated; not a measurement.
{"material": "Ge/Si₀.₂₅Ge₀.₇₅ on Ge(110)", "family": "junctions of silicon, germanium and tin", "design": {"substrate": "Ge", "face": "110", "first": "Ge", "second": "Si0.25Ge0.75"}, "junction": "Ge/Si₀.₂₅Ge₀.₇₅ on Ge(110)", "substrate": "Ge", "face": "110", "method": "VASP. Each layer is strained to the substrate's lattice and relaxed in r²SCAN+rVV10. Its band edges are HSE06's, plus the shift that spin–orbit coupling gives the valence edge in r²SCAN. A superlattice of the two, relaxed in r²SCAN, lines them up. An alloy's conduction edge is the centre of its lowest unfolded valley. Its valence edge comes from the centre of its cell's three top levels, split again by the standard three-band formula, with its parents' calculated splitting under this strain and the cell's own strength of spin–orbit coupling.", "check_against_measurements": {"summary": "Against 19 measured junctions on (001), the barrier for holes missed by 0.10 eV on average, which passed narrowly. Most were measured by only one laboratory each, 17 have pure silicon as one side, and only three differ in tin, by up to 10%. The four barriers for electrons all join silicon to alloys with at most 35% germanium, so those in germanium-rich or tin alloys are unchecked, as are junctions of germanium with its tin alloys, the (110) face and the gaps.", "properties": {"barrier for holes": {"bar": "met", "least_change_taken_as_resolved": "0.2 eV"}, "barrier for electrons": {"bar": "missed, with only four measured junctions against the six needed, though those were 0.05 eV off on average", "least_change_taken_as_resolved": "0.2 eV"}}}, "limits": "The atoms are at rest and the interfaces abrupt. Each layer is taken as coherent and uniform, whether or not it could be grown so. This method's gaps are mostly too small, by up to about 0.3 eV in cubic III–V compounds, 0.5 in cubic II–VI ones and 0.9 in ZnO, so it can close a narrow gap that is really open. Against the centre of the top levels in cells of 256 atoms, in r²SCAN without spin–orbit coupling, an alloy's valence edge was mostly within 0.04 eV, but up to 0.12 too low in alloys of very unlike anions, whose highest, partly localised level lay up to 0.18 above it. The small cell also mixes the valleys, so the conduction edge can lie 0.3 eV above the cell's lowest level, and is then uncertain by about 0.1.", "definition": "A barrier is the step in energy that a carrier meets in passing from the first layer into the second, as the mean of the superlattice's two interfaces. For electrons it is the second layer's conduction edge less the first's, and for holes the first layer's valence edge less the second's.", "barriers_eV": {"HSE06": {"electrons": -0.031, "holes": 0.12}, "HSE06 with spin–orbit coupling": {"electrons": -0.031, "holes": 0.165}}, "alignment_as_calculated": "of type II, with electrons in the second layer and holes in the first, whose edges lie 0.69 eV apart, though its smaller barrier is near enough to zero for the method's error to change the type", "first_layer": {"material": "Ge", "cell": "four atoms", "unstrained_a_by_Vegards_law_A": 5.65, "mean_strain_in_plane_percent": 0.0, "strain_along_growth_axis_percent": -0.0, "mean_tensile_stress_in_plane_GPa": -0.1, "mean_bond_lengths_A": {"Ge–Ge": 2.447}, "band_gap_eV": {"HSE06": 0.812, "HSE06 with spin–orbit coupling": 0.716}, "HSE06_valleys_above_conduction_edge_eV": {"L": [-0.0, -0.0, 0.0, 0.0], "Γ": [0.09], "Δ": [0.24, 0.24, 0.24], "X": [0.44, 0.44, 0.44]}, "r2SCAN_splitting_of_top_two_valence_bands_eV": 0.0, "structure_before_relaxing": {"cell_A": [[3.995, 0.0, 0.0], [0.0, 5.65, 0.0], [0.0, 0.0, 3.995]], "symbols": ["Ge", "Ge", "Ge", "Ge"], "positions_A": [[0.0, 0.0, 0.999], [0.0, 1.412, 2.996], [1.998, 2.825, 2.996], [1.998, 4.238, 0.999]]}, "structure_after_relaxing": {"cell_A": [[3.995, 0.0, 0.0], [0.0, 5.65, 0.0], [0.0, 0.0, 3.995]], "symbols": ["Ge", "Ge", "Ge", "Ge"], "positions_A": [[0.0, 0.0, 0.999], [0.0, 1.412, 2.996], [1.998, 2.825, 2.996], [1.998, 4.238, 0.999]]}}, "second_layer": {"material": "Si0.25Ge0.75", "cell": "one special quasirandom structure of 32 atoms", "unstrained_a_by_Vegards_law_A": 5.596, "mean_strain_in_plane_percent": 0.96, "strain_along_growth_axis_percent": -0.56, "mean_tensile_stress_in_plane_GPa": 2.0, "mean_bond_lengths_A": {"Ge–Ge": 2.453, "Si–Ge": 2.417, "Si–Si": 2.376}, "band_gap_eV": {"HSE06": 0.9, "HSE06 with spin–orbit coupling": 0.85}, "HSE06_valleys_above_conduction_edge_eV": {"L": [0.0, 0.0, 0.15, 0.18], "Δ": [0.06, 0.06, 0.09], "X": [0.2, 0.18, 0.15], "Γ": [0.53]}, "splitting_of_top_two_valence_bands_from_its_parents_under_this_strain_eV": 0.086, "small_cells_own_highest_level_above_the_valence_edge_eV": 0.014, "structure_before_relaxing": {"cell_A": [[7.99, 0.0, 0.0], [0.0, 11.3, 0.0], [0.0, 0.0, 7.868]], "symbols": ["Ge", "Ge", "Ge", "Ge", "Ge", "Ge", "Ge", "Si", "Si", "Ge", "Ge", "Ge", "Ge", "Ge", "Ge", "Ge", "Ge", "Ge", "Ge", "Ge", "Ge", "Ge", "Si", "Ge", "Si", "Si", "Ge", "Ge", "Si", "Ge", "Si", "Si"], "positions_A": [[0.0, 0.0, 0.984], [0.0, 1.412, 2.951], [1.998, 2.825, 2.951], [1.998, 4.238, 0.984], [0.0, 0.0, 4.918], [0.0, 1.412, 6.885], [1.998, 2.825, 6.885], [1.998, 4.238, 4.918], [0.0, 5.65, 0.984], [0.0, 7.062, 2.951], [1.998, 8.475, 2.951], [1.998, 9.888, 0.984], [0.0, 5.65, 4.918], [0.0, 7.062, 6.885], [1.998, 8.475, 6.885], [1.998, 9.888, 4.918], [3.995, 0.0, 0.984], [3.995, 1.412, 2.951], [5.993, 2.825, 2.951], [5.993, 4.238, 0.984], [3.995, 0.0, 4.918], [3.995, 1.412, 6.885], [5.993, 2.825, 6.885], [5.993, 4.238, 4.918], [3.995, 5.65, 0.984], [3.995, 7.062, 2.951], [5.993, 8.475, 2.951], [5.993, 9.888, 0.984], [3.995, 5.65, 4.918], [3.995, 7.062, 6.885], [5.993, 8.475, 6.885], [5.993, 9.888, 4.918]]}, "structure_after_relaxing": {"cell_A": [[7.99, 0.0, 0.0], [0.0, 11.3, 0.0], [0.0, 0.0, 7.869]], "symbols": ["Ge", "Ge", "Ge", "Ge", "Ge", "Ge", "Ge", "Si", "Si", "Ge", "Ge", "Ge", "Ge", "Ge", "Ge", "Ge", "Ge", "Ge", "Ge", "Ge", "Ge", "Ge", "Si", "Ge", "Si", "Si", "Ge", "Ge", "Si", "Ge", "Si", "Si"], "positions_A": [[-0.005, -0.004, 0.98], [-0.004, 1.424, 2.96], [2.003, 2.855, 2.977], [2.001, 4.302, 0.983], [-0.035, -0.034, 4.923], [-0.027, 1.453, 6.877], [2.007, 2.861, 6.86], [2.028, 4.275, 4.92], [-0.013, 5.653, 0.975], [-0.005, 7.039, 2.932], [2.028, 8.428, 2.947], [2.006, 9.887, 0.983], [0.02, 5.621, 4.926], [-0.028, 7.068, 6.903], [2.001, 8.451, 6.889], [2.002, 9.88, 4.919], [4.0, 0.001, 0.976], [4.0, 1.417, 2.956], [5.989, 2.838, 2.947], [5.988, 4.272, 0.96], [4.031, -0.028, 4.928], [4.024, 1.448, 6.882], [5.985, 2.846, 6.889], [5.962, 4.249, 4.94], [4.007, 5.673, 1.0], [4.0, 7.017, 2.957], [5.961, 8.443, 2.979], [5.984, 9.858, 0.962], [3.977, 5.645, 4.901], [4.022, 7.046, 6.878], [5.987, 8.467, 6.86], [5.988, 9.851, 4.94]]}}, "superlattice_before_relaxing": {"cell_A": [[7.99, 0.0, 0.0], [0.0, 11.3, 0.0], [0.0, 0.0, 31.719]], "symbols": ["Ge", "Ge", "Ge", "Ge", "Ge", "Ge", "Ge", "Ge", "Ge", "Ge", "Ge", "Ge", "Ge", "Ge", "Ge", "Ge", "Ge", "Ge", "Ge", "Ge", "Ge", "Ge", "Ge", "Ge", "Ge", "Ge", "Ge", "Ge", "Ge", "Ge", "Ge", "Ge", "Ge", "Ge", "Ge", "Ge", "Ge", "Ge", "Ge", "Ge", "Ge", "Ge", "Ge", "Ge", "Ge", "Ge", "Ge", "Ge", "Ge", "Ge", "Ge", "Ge", "Ge", "Ge", "Ge", "Ge", "Ge", "Ge", "Ge", "Ge", "Ge", "Ge", "Ge", "Ge", "Ge", "Ge", "Ge", "Ge", "Ge", "Ge", "Ge", "Si", "Si", "Ge", "Ge", "Ge", "Ge", "Ge", "Ge", "Ge", "Ge", "Ge", "Ge", "Ge", "Ge", "Ge", "Si", "Ge", "Si", "Si", "Ge", "Ge", "Si", "Ge", "Si", "Si", "Ge", "Ge", "Ge", "Ge", "Ge", "Ge", "Ge", "Si", "Si", "Ge", "Ge", "Ge", "Ge", "Ge", "Ge", "Ge", "Ge", "Ge", "Ge", "Ge", "Ge", "Ge", "Si", "Ge", "Si", "Si", "Ge", "Ge", "Si", "Ge", "Si", "Si"], "positions_A": [[7.99, 0.0, 0.999], [7.99, 1.412, 2.996], [1.998, 2.825, 2.996], [1.998, 4.238, 0.999], [7.99, 0.0, 4.994], [7.99, 1.412, 6.992], [1.998, 2.825, 6.992], [1.998, 4.238, 4.994], [7.99, 0.0, 8.989], [7.99, 1.412, 10.987], [1.998, 2.825, 10.987], [1.998, 4.238, 8.989], [7.99, 0.0, 12.984], [7.99, 1.412, 14.982], [1.998, 2.825, 14.982], [1.998, 4.238, 12.984], [7.99, 5.65, 0.999], [7.99, 7.062, 2.996], [1.998, 8.475, 2.996], [1.998, 9.888, 0.999], [7.99, 5.65, 4.994], [7.99, 7.062, 6.992], [1.998, 8.475, 6.992], [1.998, 9.888, 4.994], [7.99, 5.65, 8.989], [7.99, 7.062, 10.987], [1.998, 8.475, 10.987], [1.998, 9.888, 8.989], [7.99, 5.65, 12.984], [7.99, 7.062, 14.982], [1.998, 8.475, 14.982], [1.998, 9.888, 12.984], [3.995, 0.0, 0.999], [3.995, 1.412, 2.996], [5.993, 2.825, 2.996], [5.993, 4.238, 0.999], [3.995, 0.0, 4.994], [3.995, 1.412, 6.992], [5.993, 2.825, 6.992], [5.993, 4.238, 4.994], [3.995, 0.0, 8.989], [3.995, 1.412, 10.987], [5.993, 2.825, 10.987], [5.993, 4.238, 8.989], [3.995, 0.0, 12.984], [3.995, 1.412, 14.982], [5.993, 2.825, 14.982], [5.993, 4.238, 12.984], [3.995, 5.65, 0.999], [3.995, 7.062, 2.996], [5.993, 8.475, 2.996], [5.993, 9.888, 0.999], [3.995, 5.65, 4.994], [3.995, 7.062, 6.992], [5.993, 8.475, 6.992], [5.993, 9.888, 4.994], [3.995, 5.65, 8.989], [3.995, 7.062, 10.987], [5.993, 8.475, 10.987], [5.993, 9.888, 8.989], [3.995, 5.65, 12.984], [3.995, 7.062, 14.982], [5.993, 8.475, 14.982], [5.993, 9.888, 12.984], [7.985, 11.296, 16.96], [7.986, 1.424, 18.941], [2.003, 2.855, 18.958], [2.001, 4.302, 16.963], [7.955, 11.266, 20.904], [7.963, 1.453, 22.858], [2.007, 2.861, 22.84], [2.028, 4.275, 20.9], [7.978, 5.653, 16.956], [7.985, 7.039, 18.913], [2.028, 8.428, 18.928], [2.006, 9.887, 16.964], [0.02, 5.621, 20.906], [7.962, 7.068, 22.884], [2.001, 8.451, 22.87], [2.002, 9.88, 20.899], [4.0, 0.001, 16.956], [4.0, 1.417, 18.936], [5.989, 2.838, 18.928], [5.988, 4.272, 16.941], [4.031, 11.272, 20.909], [4.024, 1.448, 22.863], [5.985, 2.846, 22.869], [5.962, 4.249, 20.921], [4.007, 5.673, 16.981], [4.0, 7.017, 18.938], [5.961, 8.443, 18.959], [5.984, 9.858, 16.942], [3.977, 5.645, 20.881], [4.022, 7.046, 22.858], [5.987, 8.467, 22.841], [5.988, 9.851, 20.921], [7.985, 11.296, 24.83], [7.986, 1.424, 26.81], [2.003, 2.855, 26.827], [2.001, 4.302, 24.832], [7.955, 11.266, 28.773], [7.963, 1.453, 30.727], [2.007, 2.861, 30.71], [2.028, 4.275, 28.769], [7.978, 5.653, 24.825], [7.985, 7.039, 26.782], [2.028, 8.428, 26.797], [2.006, 9.887, 24.833], [0.02, 5.621, 28.776], [7.962, 7.068, 30.753], [2.001, 8.451, 30.739], [2.002, 9.88, 28.769], [4.0, 0.001, 24.825], [4.0, 1.417, 26.806], [5.989, 2.838, 26.797], [5.988, 4.272, 24.81], [4.031, 11.272, 28.778], [4.024, 1.448, 30.732], [5.985, 2.846, 30.739], [5.962, 4.249, 28.79], [4.007, 5.673, 24.85], [4.0, 7.017, 26.807], [5.961, 8.443, 26.828], [5.984, 9.858, 24.812], [3.977, 5.645, 28.751], [4.022, 7.046, 30.728], [5.987, 8.467, 30.71], [5.988, 9.851, 28.79]]}, "superlattice_after_relaxing": {"cell_A": [[7.99, 0.0, 0.0], [0.0, 11.3, 0.0], [0.0, 0.0, 31.719]], "symbols": ["Ge", "Ge", "Ge", "Ge", "Ge", "Ge", "Ge", "Ge", "Ge", "Ge", "Ge", "Ge", "Ge", "Ge", "Ge", "Ge", "Ge", "Ge", "Ge", "Ge", "Ge", "Ge", "Ge", "Ge", "Ge", "Ge", "Ge", "Ge", "Ge", "Ge", "Ge", "Ge", "Ge", "Ge", "Ge", "Ge", "Ge", "Ge", "Ge", "Ge", "Ge", "Ge", "Ge", "Ge", "Ge", "Ge", "Ge", "Ge", "Ge", "Ge", "Ge", "Ge", "Ge", "Ge", "Ge", "Ge", "Ge", "Ge", "Ge", "Ge", "Ge", "Ge", "Ge", "Ge", "Ge", "Ge", "Ge", "Ge", "Ge", "Ge", "Ge", "Si", "Si", "Ge", "Ge", "Ge", "Ge", "Ge", "Ge", "Ge", "Ge", "Ge", "Ge", "Ge", "Ge", "Ge", "Si", "Ge", "Si", "Si", "Ge", "Ge", "Si", "Ge", "Si", "Si", "Ge", "Ge", "Ge", "Ge", "Ge", "Ge", "Ge", "Si", "Si", "Ge", "Ge", "Ge", "Ge", "Ge", "Ge", "Ge", "Ge", "Ge", "Ge", "Ge", "Ge", "Ge", "Si", "Ge", "Si", "Si", "Ge", "Ge", "Si", "Ge", "Si", "Si"], "positions_A": [[7.981, 0.007, 0.987], [7.987, 1.407, 2.994], [1.996, 2.826, 2.982], [1.997, 4.249, 0.985], [7.991, -0.002, 4.993], [7.989, 1.412, 6.99], [1.997, 2.826, 6.987], [1.996, 4.235, 4.985], [7.989, -0.002, 8.986], [7.989, 1.407, 10.985], [1.997, 2.821, 10.984], [1.997, 4.237, 8.987], [7.99, 0.003, 12.99], [7.99, 1.422, 14.987], [1.998, 2.844, 14.992], [1.996, 4.235, 12.981], [7.977, 5.652, 0.995], [7.987, 7.06, 2.994], [1.996, 8.478, 2.991], [1.999, 9.9, 1.001], [7.99, 5.65, 4.993], [7.989, 7.06, 6.992], [1.997, 8.471, 6.991], [1.997, 9.882, 4.995], [7.989, 5.65, 8.992], [7.989, 7.064, 10.99], [1.997, 8.477, 10.985], [1.997, 9.885, 8.986], [7.989, 5.648, 12.986], [7.991, 7.037, 15.002], [1.997, 8.457, 14.975], [1.996, 9.882, 12.986], [4.004, 0.003, 1.002], [3.997, 1.41, 2.999], [5.993, 2.822, 2.993], [5.993, 4.213, 0.98], [3.992, -0.001, 4.995], [3.994, 1.412, 6.99], [5.991, 2.826, 6.987], [5.992, 4.238, 4.988], [3.994, -0.002, 8.985], [3.994, 1.406, 10.983], [5.991, 2.82, 10.981], [5.991, 4.236, 8.986], [3.994, 0.0, 12.985], [3.995, 1.426, 14.973], [5.991, 2.842, 14.983], [5.993, 4.235, 12.976], [4.008, 5.651, 0.976], [3.997, 7.063, 2.979], [5.994, 8.478, 2.976], [5.991, 9.865, 0.952], [3.994, 5.652, 4.984], [3.994, 7.059, 6.989], [5.992, 8.474, 6.983], [5.991, 9.887, 4.981], [3.995, 5.651, 8.995], [3.994, 7.063, 11.0], [5.992, 8.478, 10.989], [5.991, 9.885, 8.984], [3.995, 5.647, 13.001], [3.994, 7.04, 15.023], [5.993, 8.459, 14.991], [5.993, 9.883, 12.995], [7.994, 11.288, 16.97], [7.989, 1.429, 18.943], [2.004, 2.855, 18.972], [2.002, 4.292, 16.977], [7.953, 11.267, 20.905], [7.962, 1.454, 22.86], [2.007, 2.861, 22.844], [2.03, 4.278, 20.908], [7.99, 5.65, 16.959], [7.987, 7.04, 18.913], [2.03, 8.425, 18.932], [2.006, 9.874, 16.96], [0.021, 5.622, 20.907], [7.962, 7.071, 22.884], [2.002, 8.454, 22.87], [2.002, 9.884, 20.899], [3.993, -0.002, 16.952], [3.999, 1.42, 18.934], [5.989, 2.841, 18.931], [5.988, 4.297, 16.961], [4.034, 11.272, 20.908], [4.026, 1.449, 22.864], [5.986, 2.847, 22.875], [5.961, 4.249, 20.928], [3.996, 5.673, 17.004], [3.998, 7.016, 18.955], [5.96, 8.44, 18.978], [5.986, 9.877, 16.985], [3.978, 5.644, 20.891], [4.023, 7.049, 22.86], [5.988, 8.469, 22.849], [5.989, 9.849, 20.933], [7.986, 11.298, 24.834], [7.987, 1.429, 26.813], [2.003, 2.86, 26.829], [2.002, 4.304, 24.833], [7.954, 11.263, 28.769], [7.963, 1.446, 30.722], [2.007, 2.845, 30.699], [2.031, 4.278, 28.772], [7.979, 5.653, 24.822], [7.986, 7.036, 26.778], [2.03, 8.425, 26.799], [2.007, 9.889, 24.836], [0.022, 5.623, 28.775], [7.962, 7.091, 30.732], [2.003, 8.465, 30.746], [2.003, 9.884, 28.768], [4.002, 0.004, 24.83], [4.002, 1.424, 26.811], [5.991, 2.844, 26.803], [5.989, 4.275, 24.813], [4.033, 11.271, 28.779], [4.025, 1.436, 30.741], [5.986, 2.831, 30.738], [5.961, 4.252, 28.801], [4.007, 5.673, 24.845], [4.0, 7.015, 26.796], [5.961, 8.439, 26.826], [5.985, 9.858, 24.816], [3.977, 5.647, 28.735], [4.023, 7.067, 30.687], [5.987, 8.481, 30.698], [5.989, 9.854, 28.78]]}, "run_times": ["r²SCAN+rVV10 relaxation of a strained layer in VASP, 2 runs (4 to 32 atoms): 65 to 1,540 s each on 16 vCPUs (Intel Xeon).", "r²SCAN and HSE06 levels of a strained layer in VASP, 2 runs (4 to 32 atoms): 246 to 2,216 s each on 16 vCPUs (AMD EPYC, Intel Xeon).", "r²SCAN levels of a strained layer, without and with spin–orbit coupling, in VASP, 2 runs (4 to 32 atoms): 62 to 787 s each on 16 vCPUs (AMD EPYC, Intel Xeon).", "r²SCAN relaxation of the superlattice in VASP (128 atoms): 2,191 s on 60 vCPUs (Intel Xeon)."]}